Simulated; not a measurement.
{"formula": "Rh3Zn2Si2", "space_group": "R-3m", "property": "plasma frequency and Fermi velocity", "method": {"name": "r²SCAN", "program": "The DFT code and BoltzTraP2 26.3.1", "known_error": "In our tests on 28 metals, its plasma frequencies missed the measured ones by 13% in the median and were mostly too high, most of all in the magnets Fe and FeSn, at 1.7 and 2.6 times the measured."}, "notes": ["BoltzTraP2 interpolated the bands from 598 irreducible k-points. The sums over the Fermi surface are at 300 K, without spin–orbit coupling. The plasma frequency is Drude's, unscreened. All electrons are taken to have one mean free path λ, which isn't calculated. Correlations that make electrons heavier are left out."], "values": {"plasma_frequency_eV": 5.62, "rms_fermi_velocity_1e5_m_per_s": 6.15, "resistivity_times_mean_free_path_1e-16_ohm_m2": 10.9, "lowest_plasma_frequency_eV": 4.43, "highest_plasma_frequency_eV": 6.13, "resistivity_times_mean_free_path_along_best_axis_1e-16_ohm_m2": 8.87, "resistivity_times_mean_free_path_along_worst_axis_1e-16_ohm_m2": 20.2}, "structure": {"cell": {"a": 4.078, "c": 20.482}, "sites": [["Rh", "3a", 0, 0, 0], ["Rh", "6c", 0, 0, 0.261], ["Zn", "6c", 0, 0, 0.1341], ["Si", "6c", 0, 0, 0.3847]], "relaxed_in": "r²SCAN", "starting_structure": "a calculated one from the Alexandria database"}, "ground_state": {"method": "r²SCAN", "program": "dft", "energy_above_hull_meV_per_atom": 72, "magnetic_order": "none"}, "notes_on_the_results": {"notes": ["The plasma frequency is 6.13 eV in the ab plane and 4.43 along c, with a root mean square of 5.62. On their own k-mesh, these sums have 0.45 states per eV and atom at the Fermi level.", "The resistivity times λ is 8.87 × 10⁻¹⁶ Ω m² in the ab plane and 20.2 along c, with a harmonic mean of 10.9."]}, "run_times": {"this_property": ["r²SCAN single point with band energies, 2 runs (7 atoms, 500 k-points): 11 s (bands at 98 k-points) and 13 s (bands at 213 k-points) on 4 vCPUs (AMD EPYC).", "r²SCAN single point with band energies, 3 runs (7 atoms, 500 k-points): from 9 s (bands at 598 k-points) to 12 s (bands at 320 k-points) on 16 vCPUs (AMD EPYC), summing to 31 s.", "BoltzTraP2, band interpolation and Boltzmann transport, 3 runs (7 atoms, 4 bands): from 8 s (213 irreducible k-points) to 10 s (98 irreducible k-points) on 4 vCPUs (AMD EPYC), summing to 27 s.", "Together these used 12 vCPU-minutes."]}}